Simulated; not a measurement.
{"formula": "NaMgMn2O4", "space_group": "P-1", "property": "magnetic ground state among collinear orders", "method": {"name": "r²SCAN+U (U = 1.7 eV on Mn)", "program": "dft", "known_error": "On oxides and halides with a U in our tests, it told rightly whether a magnet has a net moment or is an antiferromagnet in 158 of 184, missed measured ordered moments by 0.3 μB on average, and gave an order to 10 of 11 that really have none. Its competing phases and elements may have used any of our builds. Put on one zero, their energies agreed within 0.13 meV per atom in nine of ten, but about one magnetic run in fifty ended in another state."}, "notes": ["The moments are spins alone, and a site's is that within a sphere whose radius is about 0.4 of its atom's shortest bond.", "A label such as Mn1 counts that element's sites, in the structure's order.", "In our tests on oxides of divalent Mn or Ni, the gap in r²SCAN with a U was mostly too narrow, by up to 1.8 eV."], "caution": "Some of these results are doubtful; see the notes after them.", "structure": {"cell": {"a": 3.097, "b": 5.25, "c": 5.348, "alpha": 107.21, "beta": 92.16, "gamma": 92.4}, "sites": [["Na", "1a", 0, 0, 0], ["Mg", "1f", 0.5, 0, 0.5], ["Mn", "1e", 0.5, 0.5, 0], ["Mn", "1g", 0, 0.5, 0.5], ["O", "2i", 0.0034, 0.2569, 0.7199], ["O", "2i", 0.4553, 0.7301, 0.7219]], "relaxed_in": "r²SCAN+U (U = 1.7 eV on Mn)", "starting_structure": "a calculated one from the Materials Project"}, "values": {"magnetic_order": "antiferromagnetic", "kind_of_order_is_decided_in_this_method": true, "net_moment_μB_per_formula_unit": 0.0, "site_moments_μB": {"Mn1": [4.23, -4.23], "Mn2": [3.35, -3.35], "O2": [0.1, -0.1]}, "list_of_orders": [{"order": "the ground state's order (spins opposed in all of the Mn1–Mn2 pairs at 3.05 Å, all of the Mn1–Mn1 pairs at 3.11 Å and none at 5.24 Å)", "energy_meV_per_magnetic_atom": -25}, {"order": "spins opposed in all of the Mn1–Mn2 pairs at 3.05 Å, all of the Mn1–Mn1 pairs at 3.11 Å and all at 5.24 Å", "energy_meV_per_magnetic_atom": -24}, {"order": "spins opposed in half of the Mn1–Mn2 pairs at 3.05 Å, all of the Mn1–Mn1 pairs at 3.11 Å and none at 5.24 Å", "energy_meV_per_magnetic_atom": -22}, {"order": "parallel spins", "energy_meV_per_magnetic_atom": 0}]}, "ground_state": {"method": "r²SCAN+U", "program": "dft", "energy_above_hull_meV_per_atom": 33}, "notes_on_the_results": {"notes": ["By their coarse meshes of k-points, the list's energies can be several meV off.", "Spins are opposed in all of the Mn1–Mn2 pairs at 3.04 Å and in all of the Mn1–Mn1 pairs at 3.10 Å. The spins form alternating (101) layers, 2.6 Å apart.", "This is the lowest state found from 12 collinear starts. The list's distances and energies, per Mn, are from rougher runs with fewer k-points, on the structure relaxed from parallel spins. With the two compared states relaxed and with the full k-points, this state lies 27 meV per Mn below parallel spins. The list leaves out further states, from −22 up.", "The electrons with a U may settle in several states, and this is the lowest that a search found in this cell."]}}